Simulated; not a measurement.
{"property": "capture of carriers at a defect's level", "host": "crystalline InGaZnO₄, with Ga and Zn ordered in rows", "formula": "InGaZnO4", "space_group": "P2/m", "defect": "Li on a site of Zn next to a vacancy of O", "symbol": "Li_Zn–v_O", "level": "(+1/0)", "lies_on": "site 4 of O's 4 kinds (3 In and 1 Zn at a mean 2.12 Å in the crystal)", "series": ["Capture at the levels of Li_Zn–v_O in crystalline InGaZnO₄, with Ga and Zn ordered in rows", "Capture at the (+1/0) level of Li_Zn in crystalline InGaZnO₄, with Ga and Zn ordered in rows, alone and with a neighbouring defect", "Capture at the (+1/0) level of v_O in crystalline InGaZnO₄, with Ga and Zn ordered in rows, alone and with a neighbouring defect"], "method": "Every value is calculated by DFT, and not measured, in our plane-wave PAW DFT code. Each is under its method's name: the screened hybrid HSE06; DD-r²SCAN, which is r²SCAN with a share of 1/ε∞ = 0.247 of unscreened exact exchange; the middle-range hybrid HISS; or plain r²SCAN, whose gap is too narrow. The cell has 168 sites, on r²SCAN's lattice, with one mean-value k-point and smooth cutoffs centred on 510 eV (HSE06 and HISS) and 540 eV (DD-r²SCAN and r²SCAN). Each charge's start came from a search of many sites, shapes and spins in r²SCAN and HSE06, on an earlier build. HSE06 relaxed those starts. To find two states that a downhill path joins, one charge's structure is then given the other charge and relaxed. Each method relaxed both states at those spins, and followed each along the line through the minima, with closed shells kept unpolarised. Lower electronic states were searched for at both minima's structures, and not at the other points. The points take a looser SCF tolerance than the default, which moved a test's energy by under 0.2 meV. Where the carrier leaves its orbital on the defect, the difference of the two curves is extended as a straight line. Levels have Kumagai and Oba's correction (Phys. Rev. B 89, 195205), and count from that method's own band edges. The ions beyond the cell are added, as a second vibration that a point charge displaces, to the relaxation energies, Huang–Rhys factors, light, barriers and cross-sections. Cross-sections follow Alkauskas, Yan and Van de Walle (Phys. Rev. B 90, 075202), on each method's anharmonic curves. All take HSE06's electron–phonon coupling with the bands within 26 meV of the edge, uncorrected for the cell's charge, and a point charge's Sommerfeld factor at HSE06's harmonic mean mass. That analysis is by our own code. There is no spin–orbit coupling, dispersion term, vibrational entropy or narrowing of the gap by vibrations.", "lab_check": {"result": "This kind missed most of the marks that were set before it was compared with measurements. Only its levels passed. The figures are HSE06's, mostly for Si, Ge and GaN, and no gate oxide or silicon nitride was checked.", "levels": "Passed in HSE06 and DD-r²SCAN, and missed in the other two. 55 of 57 were found, and missed by 0.13 eV on average (10% of the gap), and by up to 0.67. DD-r²SCAN's missed by 0.13, HISS's by 0.18 and r²SCAN's by 0.28. Differences within a host missed by 0.14 eV, which is 90% of their mean size, though those over 0.2 eV had the right sign in 93% of pairs. The only three in oxides (Ga₂O₃ and ZnO) were all about 0.4 eV too shallow (34 to 71% of their depth). HSE06's gaps of GaN and AlN are 8% too narrow, and the other hybrids' 5 to 16% too wide. Oxides' gaps may be further off.", "relaxation_energies": "Missed. 20 were too large by 0.17 eV on average (53% of the measured mean), as an offset and not a factor, and the other hybrids' were larger still. In GaN about 0.07 eV of that comes from how the measured ones are defined. Changes within a host were good to 28%, and those over 0.1 eV had the right sign in 96% of pairs. Ten phonon energies were 37% too low, largely as they leave out the ions beyond the cell.", "light": "Missed. All 16 energies were too low, by 0.45 eV on average (17%; DD-r²SCAN's missed by 12% and HISS's by 11%) and by up to 1.3 in ZnO, though changes over 0.2 eV within a host all had the right sign. Ten widths in GaN were within 11% on average, but their order was unreliable.", "cross_sections": "Missed badly. 30 of 44 got a value. The 16 that release under three times their relaxation energy were off by a median factor of 10, and by up to 10⁵. The other 14 were off by a median factor of about 6,000, and by up to 10¹⁰ or more, nearly all too low, as were all 7 at attractive centres.", "barriers": "Missed. The cross-sections' own had a value for only 11, which missed by 0.02 eV on average, or as much as their size. Of the 16 classical barriers on the curves, 8 were under 0.1 eV, and the rest were 0.12 to 2.3 eV. So a high barrier or a small cross-section here doesn't show that the real capture is slow."}, "known_error": "A random sample, of 69 levels of 25 defects, was repeated in HSE06 in a cell about twice as large, at one k-point. In gaps over 2 eV the levels moved by 0.3% of the gap on average, the relaxation energies by 1.5% of their mean and the barriers by 5% of theirs. In narrower gaps those were 1.3%, 7% and 27%, the last mostly in a few cases. Cross-sections typically moved under twofold, but at worst by over 10⁵ (in Ge). By the later, fuller set of those repeats, about one in nine distances between the minima, and one in seven Huang–Rhys factors, moved by 10% or more. Searching 26 crossings in all coordinates changed their barriers by about 20% of their mean, and lowered 5 by over 0.1 eV. In a small cell, VASP's HSE06 repeated 172 sums of the two relaxation energies to 0.3% of their mean in the wider gaps, and to 0.5% in the narrower. In one more it ended in another electronic state, and was 55% higher. A barrier that rests on an extended curve is rough. Searching 61 defects again, with three times the random moves, found a lower state at 7 of their 183 stable charges (4%).", "definitions": "Q is the mass-weighted distance along the straight line from the higher charge's minimum (x = 0) to the lower's (x = 1). A charge's relaxation energy is its energy at the other's structure above its own minimum. Its phonon energy is from the cell's curvature along Q about that minimum, and its Huang–Rhys factor counts the phonons in its relaxation. A barrier on the curves is the least classical energy at which the two states meet, with the carrier at its band's edge. Tunnelling or a crossing off the line can make a real activation energy far lower, and a repulsive centre's field adds to it. Marcus's is (released − λ)²/4λ, for the mean relaxation energy λ, where the two are within twofold. A capture is inverted if it releases more than the final charge's relaxation energy. Light's energies are vertical ones, between the level and that band's edge. They're given where they lie in the gap and both charges keep the carrier on the defect, and don't show that it glows. A width is at half height, for a Gaussian. It takes one vibration along the line for all those in the cell, and so is narrower than they would give wherever soft and stiff ones both take part. A cross-section is for direct capture by many phonons alone, into one final structure, and is the coefficient over √(3kT/m), with the density-of-states mass. It leaves out capture through excited or hydrogen-like states, other vibrations, Auger capture and light, so a real one can be far larger. The carrier is taken to be in its band, though many oxides trap holes by themselves. A host's atom between the sites, with an empty site beside it, has sometimes just swung aside by about 1 Å, with its bonds whole. A small v is a vacancy.", "notes_with_values_in_HSE06_unless_they_name_another_method": ["Some of these results are doubtful; see the notes after them."], "band_gap_eV": {"HSE06": 3.02, "DD-r²SCAN": 4.08, "HISS": 4.04, "r²SCAN": 1.79}, "level_above_valence_band_eV": {"HSE06": 2.87, "DD-r²SCAN": 3.45, "HISS": 3.59, "r²SCAN": 1.82}, "distance_between_the_minima_u½Å": {"HSE06": 3.84, "DD-r²SCAN": 4.18, "HISS": 4.42, "r²SCAN": 3.68}, "longest_move_of_an_atom_Å": {"HSE06": 0.17, "DD-r²SCAN": 0.18, "HISS": 0.21, "r²SCAN": 0.17}, "part_of_each_relaxation_energy_from_ions_beyond_the_cell_eV": 0.26, "states": [{"charge": 1, "net_spin_μB": 0, "structure_in_HSE06": "One Li lies 0.44 Å from a 5-fold site of Zn, with 4 O at 1.90 to 1.96 Å. A 4-fold site of O is empty, 2.43 Å from the Li.", "relaxation_energy_eV": {"HSE06": 1.0, "DD-r²SCAN": 1.1, "HISS": 1.18, "r²SCAN": 0.89}, "phonon_energy_meV": {"HSE06": 20, "DD-r²SCAN": 20, "HISS": 19, "r²SCAN": 20}, "Huang_Rhys_factor": {"HSE06": 40.0, "DD-r²SCAN": 46.0, "HISS": 51.0, "r²SCAN": 36.0}}, {"charge": 0, "net_spin_μB": 1, "structure_in_HSE06": "One Li lies 0.39 Å from a 5-fold site of Zn, with 4 O at 1.92 to 2.00 Å. A 4-fold site of O is empty, 2.37 Å from the Li.", "relaxation_is_a_rough_one_from_an_extended_curve_in": "HSE06, DD-r²SCAN, HISS and r²SCAN", "relaxation_energy_eV": {"HSE06": 0.85, "DD-r²SCAN": 0.92, "HISS": 0.97, "r²SCAN": 0.75}, "phonon_energy_meV": {"HSE06": 20, "DD-r²SCAN": 20, "HISS": 20, "r²SCAN": 18}, "Huang_Rhys_factor": {"HSE06": 34.0, "DD-r²SCAN": 36.0, "HISS": 39.0, "r²SCAN": 30.0}}], "electron_capture": {"reaction": "Li_Zn–v_O(+1) + e⁻ → Li_Zn–v_O(0)", "centre": "attractive", "energy_released_eV": {"HSE06": 0.15, "DD-r²SCAN": 0.63, "HISS": 0.45, "r²SCAN": -0.02}, "barrier_rests_on_an_extended_curve_in": "HSE06, DD-r²SCAN and r²SCAN", "barrier_on_the_curves_eV": {"DD-r²SCAN": 0.03, "HISS": 0.09}, "Marcus's_barrier_eV": {"HSE06": 0.16, "DD-r²SCAN": 0.04, "HISS": 0.09, "r²SCAN": 0.22}, "absorbed_light_that_frees_the_carrier_eV": {"HSE06": 1.15, "DD-r²SCAN": 1.73, "HISS": 1.63, "r²SCAN": 0.86}, "doubts_on_the_cross_section": "An attractive centre often captures much faster through its hydrogen-like states. A value over 1.7e-13 cm² passes what s-wave scattering allows at 300 K, so it only shows that the capture is very fast.", "direct_multiphonon_cross_section_at_300_K_cm²": {"HSE06": 9.4e-15, "DD-r²SCAN": 2.2e-12, "HISS": 2.3e-13, "r²SCAN": 7.4e-16}, "its_range_among_the_hybrids_in_decades": 2.4, "in_HSE06": {"coupling_eV_per_u½Å": 0.19, "coupling_taken_at": "Li_Zn–v_O(0)", "Sommerfeld_factor_at_300_K": 6.9, "coefficient_at_300_K_cm³_per_s": 2.2e-07, "cross_section_cm²": {"150 K": 4.9e-16, "450 K": 2.8e-14}, "its_activation_energy_near_300_K_eV": 0.09}}, "hole_capture": {"reaction": "Li_Zn–v_O(0) + h⁺ → Li_Zn–v_O(+1)", "centre": "neutral", "energy_released_eV": {"HSE06": 2.87, "DD-r²SCAN": 3.45, "HISS": 3.59, "r²SCAN": 1.82}, "Marcus's_barrier_eV": {"HSE06": 1.02, "DD-r²SCAN": 1.48, "HISS": 1.46, "r²SCAN": 0.31}, "emitted_light_eV": {"HSE06": 1.87, "DD-r²SCAN": 2.35, "HISS": 2.41, "r²SCAN": 0.93}, "its_width_at_0_K_eV": {"HSE06": 0.44, "DD-r²SCAN": 0.44, "HISS": 0.45, "r²SCAN": 0.42}, "direct_multiphonon_cross_section_at_300_K_cm²": {"HSE06": "under 1e-24", "DD-r²SCAN": "under 1e-24", "HISS": "under 1e-24", "r²SCAN": 1.3e-19}, "in_HSE06": {"coupling_eV_per_u½Å": 0.0039, "coupling_taken_at": "Li_Zn–v_O(0)", "Sommerfeld_factor_at_300_K": 1.0}}, "agreement_between_methods": {"the_level_lies": {"in the gap's upper half": "HSE06, DD-r²SCAN and HISS", "outside the gap": "r²SCAN"}, "the_lower_barrier_on_the_curves_is": {"the electron's": "HSE06, DD-r²SCAN and HISS", "neither, within 0.05 eV or both too high": "r²SCAN"}, "the_electron's_capture_is": {"not inverted": "HSE06, DD-r²SCAN, HISS and r²SCAN"}, "the_hole's_capture_is": {"inverted": "HSE06, DD-r²SCAN, HISS and r²SCAN"}, "range_of_λ_among_the_hybrids_as_percent_of_its_mean": 15}, "atoms_in_HSE06": {"orbital_that_takes_the_carrier": "By Löwdin's projections at x = 0.5 and one k-point, which can make like atoms differ, it has 13% on In1 (mostly p), 12% on In2 (mostly p), 11% on In3 (mostly p), 6% on O5 (mostly p) and 5% on O6 (mostly p), and 11% on the half of the atoms that is furthest from the defect.", "bonds_and_near_distances_that_change_most_Å_from_+1_to_0": ["In3–In1 3.616 → 3.390", "In2–In1 3.604 → 3.386", "In2–In3 3.615 → 3.402", "O8–Ga3 2.363 → 2.207", "Ga2–O9 2.349 → 2.197", "Ga1–O6 2.056 → 1.981", "Zn3–O11 2.259 → 2.331", "O5–Zn1 2.100 → 2.032", "Zn2–O10 2.261 → 2.328"], "shortest_distances_between_a_vacancy's_neighbours_Å": ["In–In 3.60 → 3.39 (3.32 in the perfect crystal)", "In–In 3.62 → 3.39 (3.32 in the perfect crystal)", "In–In 3.62 → 3.40 (3.30 in the perfect crystal)", "In–Li 4.12 → 3.92 (3.54 in the perfect crystal)", "In–Li 4.13 → 3.93 (3.54 in the perfect crystal)", "In–Li 4.14 → 3.93 (3.57 in the perfect crystal)"], "columns": "atom | place at x = 0, in Å from the defect's middle | move to x = 1, in Å | moments at x = 0 and 1, in μB | Bader charges likewise", "nearest_atoms": ["Li1 | 0.01 0.00 1.21 | 0.00 0.01 -0.06 | 0.00 0.03 | 0.89 0.89", "O1 | 1.69 -0.90 1.15 | 0.01 0.00 0.01 | 0.00 0.01 | -1.38 -1.38", "O2 | 0.08 1.91 1.15 | -0.01 0.01 0.02 | 0.00 0.01 | -1.38 -1.38", "O3 | -1.65 -0.96 0.96 | -0.02 -0.01 0.03 | 0.00 0.01 | -1.38 -1.39", "O4 | 0.09 0.05 3.17 | -0.01 0.00 -0.01 | 0.00 0.00 | -1.36 -1.36", "In1 | -1.80 -1.04 -2.35 | 0.12 0.07 0.10 | 0.00 0.17 | 1.93 1.72", "In2 | 1.80 -1.04 -2.35 | -0.10 0.06 0.10 | 0.00 0.15 | 1.93 1.76", "In3 | 0.00 2.09 -2.35 | 0.00 -0.12 0.11 | 0.00 0.14 | 1.93 1.76", "O5 | 1.57 0.91 -3.08 | 0.07 0.04 -0.09 | 0.00 0.07 | -1.28 -1.29", "O6 | -0.01 -1.81 -3.22 | 0.01 -0.07 -0.10 | 0.00 0.06 | -1.31 -1.32", "O7 | -1.58 0.90 -3.23 | -0.05 0.04 -0.09 | 0.00 0.06 | -1.31 -1.32", "Zn1 | 1.65 0.96 -5.17 | 0.00 0.00 -0.02 | 0.00 0.01 | 1.36 1.35", "Ga1 | 0.01 -1.88 -5.28 | 0.00 -0.02 -0.02 | 0.00 0.01 | 1.99 1.99", "O8 | 1.61 -0.97 -5.44 | -0.01 0.00 -0.12 | 0.00 0.00 | -1.34 -1.34", "O9 | -0.04 1.89 -5.45 | 0.00 -0.01 -0.12 | 0.00 0.00 | -1.34 -1.34", "Zn2 | 0.01 3.86 -5.26 | 0.00 -0.03 0.04 | 0.00 0.00 | 1.36 1.36", "Zn3 | -3.35 -1.94 -5.29 | 0.02 0.01 0.05 | 0.00 0.00 | 1.36 1.36", "Ga2 | -0.02 1.89 -7.80 | 0.00 0.01 0.03 | 0.00 0.00 | 1.98 1.99", "Ga3 | 1.62 -0.96 -7.80 | 0.00 0.00 0.03 | 0.00 0.00 | 1.98 1.99", "O10 | -0.07 3.75 -7.52 | 0.00 0.02 -0.03 | 0.00 0.00 | -1.34 -1.34", "O11 | -3.39 -1.95 -7.55 | -0.01 -0.01 -0.02 | 0.00 0.00 | -1.34 -1.34"]}, "curves_in_HSE06": {"columns": "x | Q in u½Å | the cell's energy in eV above its own minimum, of Li_Zn–v_O(+1) | of Li_Zn–v_O(0). Brackets mark a point that the curve leaves out, as one charge's electrons are changing their state there or before it, and a dash one that wasn't obtained.", "points": ["-1.91 | -7.34 | 2.602 | –", "-1.40 | -5.38 | 1.399 | (2.046)", "-0.91 | -3.50 | 0.597 | (1.250)", "-0.44 | -1.67 | 0.138 | (0.752)", "0.00 | 0.00 | 0.000 | (0.452)", "0.25 | 0.96 | 0.046 | (0.291)", "0.50 | 1.92 | 0.184 | 0.145", "0.75 | 2.88 | 0.415 | 0.039", "1.00 | 3.84 | 0.742 | 0.000", "1.48 | 5.68 | 1.634 | 0.171", "1.89 | 7.24 | 2.661 | 0.617", "2.31 | 8.88 | 3.975 | 1.409", "2.76 | 10.58 | (5.541) | 2.605"]}, "host_crystal": {"primitive_cell_Å": ["6.6346 0.0248 0.0275", "-1.6479 2.8543 0.0000", "1.6985 0.9806 8.6074"], "supercell_matrix": [[-2, -3, 1], [0, 3, -1], [-1, -3, -1]], "nearest_image_Å": 13.2, "means_over_directions_in_r²SCAN": {"optical_permittivity": 4.05, "static_permittivity": 11.9, "mean_longitudinal_optical_phonon_meV": 70}, "masses_of_one_band_and_valley_in_HSE06": {"electron": {"density_of_states": 0.25, "harmonic_mean": 0.25}, "hole": {"density_of_states": 2.1, "harmonic_mean": 1.7}}}, "notes_on_the_results": {"notes_with_values_in_HSE06_unless_they_name_another_method": ["This Li_Zn–v_O(+1) lies 0.04 eV above the lowest that was found at that charge. The level between the two charges' lowest states is at 2.92 eV from the valence band's edge.", "Li_Zn–v_O(0) is never the lowest charge (a negative U), by at least 0.03 eV: +1 and -1 are equal at 2.89 eV from the valence band's edge.", "When the lowest Li_Zn–v_O(+1) was given an electron, it relaxed to a state 0.10 eV above the lowest Li_Zn–v_O(0).", "In r²SCAN the level lies outside the gap, so one of the two charges would give up its carrier to a band."]}, "run_times": ["HSE06 relaxation and search for lower electronic states in our DFT code, 4 runs (167 atoms): 23 to 31 s each on one H100.", "HSE06 in our DFT code: both charges' relaxations, the points of both curves, and the searches for lower electronic states (167 atoms): 191 s on one H100.", "HSE06 relaxation of the perfect supercell, and band edges in the primitive cell, in our DFT code (168 atoms): 20 s on one H200.", "HSE06 electron–phonon couplings with the band edges in our DFT code (167 atoms): 156 s on one H100.", "DD-r²SCAN in our DFT code: both charges' relaxations, the points of both curves, and the searches for lower electronic states (167 atoms): 228 s on one H100.", "DD-r²SCAN relaxation of the perfect supercell, and band edges in the primitive cell, in our DFT code (168 atoms): 27 s on one H200.", "HISS in our DFT code: both charges' relaxations, the points of both curves, and the searches for lower electronic states (167 atoms): 238 s on one H100.", "HISS relaxation of the perfect supercell, and band edges in the primitive cell, in our DFT code (168 atoms): 41 s on one H200.", "r²SCAN in our DFT code: both charges' relaxations, the points of both curves, and the searches for lower electronic states (167 atoms): 958 s on 32 vCPUs (AMD EPYC 9755).", "r²SCAN relaxation of the perfect supercell, and band edges in the primitive cell, in our DFT code (168 atoms): 18 s on 32 vCPUs (AMD EPYC)."]}